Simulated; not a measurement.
{"formula": "CeHg3", "space_group": "P6_3/mmc", "property": "orbital make-up of the electronic states", "method": {"name": "r²SCAN, with Löwdin's projections of the states", "program": "our DFT code", "known_error": "In our tests on 61 crystals, our DFT code and VASP agreed within 0.05 eV on a centre and 1 point on a share nine times in ten, but another choice of orbitals often changes a share by 10 to 60% of itself, and typically moves a centre by 0.1 eV, or by 0.3 for an early metal's d and 0.7 for a metal's p."}, "notes": ["Our DFT code projects the states on free atoms' orbitals, made orthogonal by Löwdin's method, and our own script averages over energy, so counts and shares are approximate.", "A shell's centre is the mean energy of the middle 80% of its filled states, over all its element's atoms, and its marks are the means around their 10% and 90% points. Its count includes its share of the bonds, so a formally empty shell has one too.", "Energies are from the Fermi level, and states are counted down to −12 eV, or −17 for Ce 5d and Hg 5d. A shell may have gaps between its marks, so its centre is a mean and needn't be a level. Weight in a distant band can pull a mark far out, and the centre too.", "Densities of states are of both spins, and are converged to about 5%, except beside narrow peaks and in dips. Those at the Fermi level are averaged over about 0.1 eV, so beside a steep edge they take in its tail.", "The rest of the states lies in shells that aren't named, such as most elements' outer s, or in no orbital, as between the atoms. Most metals' empty p shells aren't projected on, so their neighbours' counts and shares take in part of that weight.", "The d shell of Ce is wide enough to take in part of the neighbours' states, so its weight in the filled states and at the Fermi level can be too high.", "These states are calculated without spin–orbit coupling, which would split Ce 4f and Hg 5d.", "The remaining notes are on the crystal's structure and ground state.", "r²SCAN leaves the 4f electron of trivalent Ce at the Fermi level, which can make an insulator a metal. A partly filled 4f shell has several states in r²SCAN, and a calculation can end in one that is up to 0.1 eV per atom above the lowest.", "r²SCAN can give a metal moments that are too large, or that the real one lacks, and can choose the wrong order."], "caution": "The crystal's structure or ground state is in some doubt; see the notes after the results.", "values": {"filled_shells": {"Ce 5d": {"electrons_per_atom": 2.7, "centre_eV": -2.19, "lower_mark_eV": -7.0, "upper_mark_eV": -0.2}, "Ce 4f": {"electrons_per_atom": 1.2, "centre_eV": -0.5, "lower_mark_eV": -1.2, "upper_mark_eV": -0.2}, "Hg 5d": {"electrons_per_atom": 9.9, "centre_eV": -7.57, "lower_mark_eV": -8.2, "upper_mark_eV": -6.9}}, "states_at_the_fermi_level_per_eV_per_atom": 0.68, "mean_states_per_eV_per_atom_in_ranges_from_the_fermi_level": {"−1.5 to 0 eV": 0.65, "−0.3 to 0 eV": 0.84, "0 to 0.3 eV": 0.78, "0 to 1.5 eV": 1.92}, "shares_at_the_fermi_level_percent": {"Ce 5d": 50, "Ce 4f": 15, "Hg 5d": 2, "the rest": 33}, "states_at_the_fermi_level_per_eV_per_atom_of_its_element": {"Ce 5d": 1.34, "Ce 4f": 0.41, "Hg 5d": 0.021}}, "structure": {"cell": {"a": 6.834, "c": 5.009}, "sites": [["Ce", "2c", "1/3", "2/3", 0.25], ["Hg", "6h", 0.8388, 0.6776, 0.25]], "relaxed_in": "r²SCAN", "starting_structure": "a calculated one from the Materials Project"}, "ground_state": {"method": "r²SCAN", "program": "our DFT code", "energy_above_hull_meV_per_atom": 0, "magnetic_order": "antiferromagnetic", "kind_of_order_is_decided_in_this_method": false}, "notes_on_the_results": {"notes": ["Within 1.5 eV of the Fermi level the density of states, per eV and atom and averaged over about 0.1 eV, is highest (5.66) at +1.45 eV. Within 1.5 eV of the Fermi level it is lowest (0.14) at the lower end of that range.", "The remaining notes are on the crystal's structure and ground state.", "Learned potentials relaxed some other structures of this formula and put them higher, and DFT didn't calculate them, so one may still be lower.", "The magnetic order is undecided, since the states that were compared may fill their orbitals differently."]}, "run_times": {"this_property": ["Our DFT code, r²SCAN single point with density of states (16 atoms, 320 k-points, 847-point k-mesh for the density of states, spin-polarised): 8.4 min on 16 vCPUs (Intel Xeon)."]}}